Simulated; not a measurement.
{"formula": "C16H6O8Zn2", "space_group": "C2/c", "property": "surface energy and band edges", "of": {"face": "(0 0 1)", "termination": "2 H, with Zn at 0.55 Å beneath it as cut"}, "method": {"name": "r²SCAN+rVV10 on a slab, with HSE06 for the band edges that are marked so", "program": "dft", "known_error": "In our tests on ten faces, ionisation energies were on average 0.4 eV off in HSE06 and 0.8 in r²SCAN, and up to 1.1 and 1.7 too low (MgO), and seven faces' affinities 0.3 and 0.4 eV off on average, and up to 0.9 and 1.2; the surface energy is untested."}, "notes": ["The band edges are the crystal's own, and leave out the face's states in the gap.", "The cut breaks 2.3 Zn–O (1.97 Å) bonds per nm², for the two new faces together.", "The slab is bare and stoichiometric. A learned potential (PET-OMat) chose its cut and starting positions, from which r²SCAN+rVV10 relaxed it, with its middle held. A reconstruction may have been missed.", "The remaining notes are on the crystal's structure and ground state.", "The gap in r²SCAN+rVV10 is typically 20 to 30% too narrow, by our tests."], "structure": {"cell": {"a": 12.025, "b": 14.711, "c": 8.673, "beta": 107.58}, "sites": [["Zn", "8f", 0.1385, 0.0391, 0.3961], ["H", "8f", 0.146, 0.2286, 0.9645], ["H", "8f", 0.1487, 0.3973, 0.9616], ["H", "8f", 0.1862, 0.3101, 0.3112], ["C", "4e", 0, 0.1987, 0.25], ["C", "4e", 0, 0.2994, 0.25], ["C", "4e", 0, 0.4909, 0.25], ["C", "4e", 0, 0.5912, 0.25], ["C", "4e", 0, 0.7818, 0.25], ["C", "4e", 0, 0.8829, 0.25], ["C", "8f", 0.083, 0.2662, 0.8699], ["C", "8f", 0.0842, 0.3603, 0.8682], ["C", "8f", 0.1037, 0.4412, 0.2747], ["C", "8f", 0.1045, 0.3469, 0.285], ["C", "8f", 0.2145, 0.4822, 0.2643], ["O", "8f", 0.0626, 0.0775, 0.8757], ["O", "8f", 0.0939, 0.16, 0.327], ["O", "8f", 0.1884, 0.0368, 0.6343], ["O", "8f", 0.2074, 0.4725, 0.6381]], "relaxed_in": "r²SCAN+rVV10", "starting_structure": "a measured one from the Crystallography Open Database", "slab": {"atoms": 192, "thickness_A": 24.8, "surface_cell": {"a": 9.5, "b": 9.5, "gamma": 101.5}}}, "values": {"surface_energy_J_per_m2": 0.25, "ionisation_energy_eV": 6.86, "electron_affinity_eV": 3.62, "ionisation_energy_hse06_eV": 7.27, "electron_affinity_hse06_eV": 3.3, "gap_at_face_eV": 2.97, "filled_surface_states_above_valence_top_eV": 0.27, "tensile_surface_stress_averaged_over_directions_N_per_m": -0.1, "outer_atoms_move_out_from_slab_middle_A": {"H": 0.06}}, "ground_state": {"method": "r²SCAN+rVV10", "program": "dft", "energy_above_hull_meV_per_atom": 199, "magnetic_order": "none"}, "run_times": {"this_property": ["The learned potential PET-OMat, first guess at the structure, which DFT may not use (64 atoms): 19 s on 4 vCPUs (Intel Xeon).", "The learned potential PET-OMat, screening and relaxations of candidate slabs, 5 runs: from 14 s (at most 128 atoms) to 17 min (at most 200 atoms, 7 faces) on 16 vCPUs, summing to 44 min.", "r²SCAN+rVV10 relaxation in a fixed cell, 6 runs (4 k-points, cell with vacuum): from 50 s (128 atoms, 9 steps) to 6.8 min (320 atoms, 9 steps) on 16 vCPUs, summing to 19 min.", "r²SCAN+rVV10 single point, 12 runs: from 11 s (64 atoms, 3×3×3 k-mesh) to 3.6 min (320 atoms, 4 k-points, cell with vacuum) on 16 vCPUs (Intel Xeon), summing to 12 min.", "r²SCAN+rVV10 single point with band energies, 5 runs: from 11 s (64 atoms, 12 k-points, bands at 1 k-point) to 5.2 min (320 atoms, 4 k-points, bands at 12 k-points, cell with vacuum) on 16 vCPUs (Intel Xeon), summing to 12 min.", "HSE06 single point with band energies (64 atoms, 12 k-points, bands at 1 k-point): 38 s on 32 vCPUs (Intel Xeon).", "HSE06 single point, 3 runs (cell with vacuum): from 2.6 min (192 atoms, 1 k-point) to 4.3 min (128 atoms, 4 k-points) on 16 vCPUs (Intel Xeon), summing to 10 min.", "Together these used 27 vCPU-hours.", "These runs were for 3 cuts of its faces together."]}}